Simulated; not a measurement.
{"formula": "Sc5Ni4Cu", "space_group": "P4/mmm", "property": "orbital make-up of the electronic states", "method": {"name": "r²SCAN, with Löwdin's projections of the states", "program": "our DFT code", "known_error": "In our tests on 61 crystals, our DFT code and VASP agreed within 0.05 eV on a centre and 1 point on a share nine times in ten, but another choice of orbitals often changes a share by 10 to 60% of itself, and typically moves a centre by 0.1 eV, or by 0.3 for an early metal's d and 0.7 for a metal's p."}, "notes": ["Our DFT code projects the states on free atoms' orbitals, made orthogonal by Löwdin's method, and our own script averages over energy, so counts and shares are approximate.", "A shell's centre is the mean energy of the middle 80% of its filled states, over all its element's atoms, and its marks are the means around their 10% and 90% points. Its count includes its share of the bonds, so a formally empty shell has one too.", "Energies are from the Fermi level, and states are counted down to −12 eV, or −17 for Sc 3d. A shell may have gaps between its marks, so its centre is a mean and needn't be a level. Weight in a distant band can pull a mark far out, and the centre too.", "Densities of states are of both spins, and are converged to about 5%, except beside narrow peaks and in dips. Those at the Fermi level are averaged over about 0.1 eV, so beside a steep edge they take in its tail.", "The rest of the states lies in shells that aren't named, such as most elements' outer s, or in no orbital, as between the atoms. Most metals' empty p shells aren't projected on, so their neighbours' counts and shares take in part of that weight.", "The d shell of Sc is wide enough to take in part of the neighbours' states, so its weight in the filled states and at the Fermi level can be too high."], "values": {"filled_shells": {"Sc 3d": {"electrons_per_atom": 2.0, "centre_eV": -2.17, "lower_mark_eV": -3.9, "upper_mark_eV": -0.4}, "Ni 3d": {"electrons_per_atom": 8.9, "centre_eV": -2.15, "lower_mark_eV": -2.9, "upper_mark_eV": -1.3}, "Cu 3d": {"electrons_per_atom": 9.7, "centre_eV": -3.35, "lower_mark_eV": -3.8, "upper_mark_eV": -2.6}}, "states_at_the_fermi_level_per_eV_per_atom": 0.69, "mean_states_per_eV_per_atom_in_ranges_from_the_fermi_level": {"−1.5 to 0 eV": 0.61, "−0.3 to 0 eV": 0.59, "0 to 0.3 eV": 0.74, "0 to 1.5 eV": 0.94}, "shares_at_the_fermi_level_percent": {"Sc 3d": 44, "Ni 3d": 28, "Cu 3d": 2, "the rest": 26}, "states_at_the_fermi_level_per_eV_per_atom_of_its_element": {"Sc 3d": 0.61, "Ni 3d": 0.49, "Cu 3d": 0.11}}, "structure": {"cell": {"a": 3.168, "c": 15.792}, "sites": [["Sc", "1a", 0, 0, 0], ["Sc", "2g", 0, 0, 0.1972], ["Sc", "2g", 0, 0, 0.3945], ["Ni", "2h", 0.5, 0.5, 0.0982], ["Ni", "2h", 0.5, 0.5, 0.2956], ["Cu", "1d", 0.5, 0.5, 0.5]], "relaxed_in": "r²SCAN", "starting_structure": "a calculated one from the Alexandria database"}, "ground_state": {"method": "r²SCAN", "program": "our DFT code", "energy_above_hull_meV_per_atom": 1, "magnetic_order": "none"}, "notes_on_the_results": {"notes": ["Within 1.5 eV of the Fermi level the density of states, per eV and atom and averaged over about 0.1 eV, is highest (1.87) at +1.15 eV. It stays above half of that from +0.73 to +1.33 eV. Within 1.5 eV of the Fermi level it is lowest (0.30) at +1.45 eV."]}, "run_times": {"this_property": ["Our DFT code, r²SCAN single point with density of states (10 atoms, 363 k-points, 2,205-point k-mesh for the density of states): 19 s on 16 vCPUs (AMD EPYC)."]}}